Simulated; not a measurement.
{"formula": "Nb4SnC2Bi", "space_group": "P-6m2", "property": "relaxed structure and formation energy", "method": {"name": "r²SCAN", "program": "dft", "known_error": "On alloys and other crystals with few anions or none in our tests, it missed measured formation enthalpies by 0.05 eV per atom and volumes by 1.5% on average. Its competing phases and elements may have used any of our builds. Put on one zero, their energies agreed within 0.13 meV per atom in nine of ten, but about one magnetic run in fifty ended in another state."}, "notes": ["A learned potential took the relaxation's first steps, and DFT finished it. No distortion of lower symmetry was looked for, except any that an order of spins or orbitals brings, so the crystal may be unstable against one.", "The values with spin–orbit coupling rest on a further run, with no atom moved. All the others leave it out.", "The hull is built from a list of measured and predicted phases of these elements, in the same method. Most of those were relaxed by a learned potential and then loosely by DFT, which in a few left the potential's cell as it was.", "In our tests the cohesive energies of 22 transition metals missed by 0.4 eV per atom on average, and a compound carries its elements' errors in proportion.", "Without spin–orbit coupling, which lowers free atoms of Tl, Pb, Bi and Po, the cohesive energy is too high.", "The states at the Fermi level are averaged over about 0.1 eV.", "A label such as Nb1 counts that element's sites, in the structure's order.", "Our list of phases has no other structure of this formula, so none was compared.", "r²SCAN puts grey tin, the reference for Sn, about 0.1 eV per atom too far below white tin, the metal (against the real difference in Mehl et al., arXiv:2010.07168). So a metal's formation energy can be about 0.1 eV too high for each Sn atom, as our fit to measured intermetallics also finds, with a wide scatter. That changes its energy above the hull only where elemental Sn is a competing phase."], "values": {"formation_energy_eV_per_atom": -0.382, "energy_above_hull_meV_per_atom": 83, "cohesive_energy_eV_per_atom": 6.19, "band_gap_eV": 0.0, "states_at_fermi_level_per_eV_per_atom": 0.47, "unenhanced_sommerfeld_coefficient_mJ_per_K2_per_mol_of_atoms": 1.1, "density_g_per_cm3": 9.18, "volume_Å3_per_atom": 16.35, "magnetic_order": "none", "formation_energy_with_spin_orbit_eV_per_atom": -0.373, "band_gap_with_spin_orbit_eV": 0.0, "states_at_fermi_level_with_spin_orbit_per_eV_per_atom": 0.49, "dimensions_of_bonding": 3, "is_polar": false, "nearest_neighbours_Å": {"Nb–C": 2.21, "Nb–Sn": 2.98, "Nb–Bi": 3.02}, "neighbours": {"Nb1": "3 C at 2.21 Å, 9 Nb (3 at 2.92 and 6 at 3.33 Å) and 3 Bi at 3.02 Å", "Nb2": "3 C at 2.22 Å, 9 Nb (3 at 2.92 and 6 at 3.33 Å) and 3 Sn at 2.98 Å", "Sn": "6 Nb at 2.98 Å and 6 Sn at 3.33 Å [anticuboctahedron]", "C": "6 Nb (3 at 2.21 and 3 at 2.22 Å) [CNb₆ octahedron, angles 82 to 98°]", "Bi": "6 Nb at 3.02 Å and 6 Bi at 3.33 Å [anticuboctahedron]"}, "lowest_mixture_of_other_formulas": [{"formula": "Nb2SnC", "space_group": "P6_3/mmc", "share_of_atoms": 0.5, "formation_energy_eV_per_atom": -0.486, "structure_is_from": "the Materials Project"}, {"formula": "Nb2C", "space_group": "Pnma", "share_of_atoms": 0.375, "formation_energy_eV_per_atom": -0.591, "structure_is_from": "the Materials Project"}, {"formula": "Bi", "share_of_atoms": 0.125}], "energy_above_that_mixture_meV_per_atom": 83}, "structure": {"cell": {"a": 3.335, "c": 13.585}, "sites": [["Nb", "2g", 0, 0, 0.3285], ["Nb", "2h", "1/3", "2/3", 0.1672], ["Sn", "1a", 0, 0, 0], ["C", "2i", "2/3", "1/3", 0.2492], ["Bi", "1d", "1/3", "2/3", 0.5]], "relaxed_in": "r²SCAN", "before_relaxation": {"source": "a calculated one from the Open Quantum Materials Database", "space_group": "P-6m2", "cell": {"a": 3.331, "c": 13.804}, "sites": [["Nb", "2g", 0, 0, 0.3282], ["Nb", "2h", "1/3", "2/3", 0.1663], ["Sn", "1a", 0, 0, 0], ["C", "2i", "2/3", "1/3", 0.2486], ["Bi", "1d", "1/3", "2/3", 0.5]]}}, "notes_on_the_results": {"notes": ["Through its 3 C, each Nb shares edges with 3 Nb, and corners with 9 Nb (Nb–C–Nb 97 to 179°). That count leaves out Sn and Bi.", "The formation energy is relative to bcc Nb, grey Sn, graphite and rhombohedral Bi.", "No lower state came from starting with parallel or opposed spins."]}, "run_times": {"relaxation_and_ground_state": ["The learned potential PET-MAD, first guess at the structure, which DFT may not use (8 atoms): 14 s on 4 vCPUs (AMD EPYC).", "r²SCAN single point, 11 runs (8 atoms): from 5 s (363 k-points, light settings) to 21 s (900 k-points) on 4 vCPUs, summing to 1.9 min.", "r²SCAN single point, 2 runs (16 atoms, spin-polarised, light settings): 17 s (162 k-points) and 45 s (288 k-points) on 16 vCPUs (Intel Xeon).", "r²SCAN relaxation (8 atoms, 363 k-points, 5 steps): 8 s on 4 vCPUs (AMD EPYC).", "r²SCAN relaxation (8 atoms, 900 k-points, 5 steps): 11 s on 16 vCPUs (AMD EPYC).", "r²SCAN single point with band energies (8 atoms, 432 k-points, bands at 150 k-points): 27 s on 4 vCPUs (Intel Xeon).", "r²SCAN single point with density of states (8 atoms, 243 k-points, 1,944-point k-mesh for the density of states): 31 s on 4 vCPUs (Intel Xeon).", "r²SCAN+SOC single point with density of states (8 atoms, 243 k-points, 1,944-point k-mesh for the density of states): 13 s on 16 vCPUs (AMD EPYC).", "Together these used 36 vCPU-minutes."]}}